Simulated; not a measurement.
{"formula": "C15H26Br2N2Zn", "space_group": "P1", "property": "electric field gradients and quadrupole couplings", "method": {"name": "r²SCAN+rVV10", "program": "dft", "known_error": "In our tests on 74 crystals, 83 quadrupole couplings of various elements lay typically 10% from the measured ones, and within 25% four times in five, though small ones can be far off."}, "notes": ["The gradients are for atoms at rest. Vzz is the tensor's principal value of largest size. A coupling is the size of eQVzz/h, for the isotope's tabulated quadrupole moment Q (Stone, IAEA, INDC(NDS)-0833, 2021). A site's number counts its element's sites in the structure's order.", "Our tests had no ²H, and no ¹⁴N in a molecule. Where water or a CH₃, NH₃ or NH₄ group turns, a measured coupling is an average, and can be far smaller.", "The remaining notes are on the crystal's structure and ground state.", "In a crystal of molecules, the gap in r²SCAN+rVV10 was typically 35 to 45% narrower than by G₀W₀ in our tests."], "caution": "Some of these results are doubtful; see the notes after them.", "structure": {"cell": {"a": 7.313, "b": 7.52, "c": 8.991, "alpha": 97.41, "beta": 112.58, "gamma": 110.78}, "sites": [["N", "1a", -0.006, 0.0045, -0.0025], ["N", "1a", 0.1355, 0.7966, 0.8013], ["H", "1a", 0.0083, 0.2865, 0.0056], ["H", "1a", 0.0438, 0.5039, 0.814], ["H", "1a", 0.0384, 0.6211, 0.397], ["H", "1a", 0.1289, 0.7241, 0.2295], ["H", "1a", 0.1199, 0.9841, 0.3306], ["H", "1a", 0.1469, 0.3075, 0.4578], ["H", "1a", 0.2197, 0.6077, 0.1092], ["H", "1a", 0.2532, 0.4172, 0.3289], ["H", "1a", 0.2639, 0.6438, 0.688], ["H", "1a", 0.3172, 0.8874, 0.67], ["H", "1a", 0.3239, 0.2097, 0.1309], ["H", "1a", 0.3913, 0.166, 0.4119], ["H", "1a", 0.4211, 0.7851, 0.9721], ["H", "1a", 0.45, 0.0274, 0.9613], ["H", "1a", 0.4675, 0.9718, 0.2313], ["H", "1a", 0.6483, 0.3782, 0.641], ["H", "1a", 0.6573, 0.4203, 0.3661], ["H", "1a", 0.6771, 0.614, 0.6173], ["H", "1a", 0.6864, 0.7573, 0.8555], ["H", "1a", 0.7396, 0.0915, 0.9148], ["H", "1a", 0.796, 0.7914, 0.0748], ["H", "1a", 0.7977, 0.0718, 0.2068], ["H", "1a", 0.8087, 0.5035, 0.9462], ["H", "1a", 0.8583, 0.3529, 0.4925], ["H", "1a", 0.8465, 0.3138, 0.1943], ["H", "1a", 0.9275, 0.7701, 0.4629], ["Zn", "1a", 0.0258, 0.014, 0.7778], ["C", "1a", 0.1502, 0.7139, 0.1157], ["C", "1a", 0.1426, 0.2767, 0.3341], ["C", "1a", 0.1915, 0.7491, 0.6635], ["C", "1a", 0.2188, 0.0706, 0.1416], ["C", "1a", 0.2233, 0.1184, 0.3139], ["C", "1a", 0.3058, 0.9159, 0.121], ["C", "1a", 0.342, 0.8859, 0.9651], ["C", "1a", 0.7593, 0.5162, 0.6344], ["C", "1a", 0.8072, 0.4733, 0.4863], ["C", "1a", 0.8385, 0.7972, 0.9705], ["C", "1a", 0.9052, 0.1502, 0.0204], ["C", "1a", 0.9094, 0.2019, 0.1913], ["C", "1a", 0.9323, 0.6464, 0.957], ["C", "1a", 0.9695, 0.6091, 0.8016], ["C", "1a", 0.9886, 0.6588, 0.492], ["Br", "1a", 0.334, 0.3133, 0.8303], ["Br", "1a", 0.6869, 0.968, 0.5618]], "relaxed_in": "r²SCAN+rVV10", "starting_structure": "a measured one from the Crystallography Open Database"}, "values": {"sites": {"N1": {"Vzz_1e21_V_per_m2": -7.94, "asymmetry": 0.07, "isotope": "14N", "quadrupole_coupling_size_MHz": 3.92, "highest_NQR_line_MHz": 3.01}, "N2": {"Vzz_1e21_V_per_m2": -6.79, "asymmetry": 0.07, "isotope": "14N", "quadrupole_coupling_size_MHz": 3.36, "highest_NQR_line_MHz": 2.58}, "H1": {"Vzz_1e21_V_per_m2": 2.65, "asymmetry": 0.07, "isotope": "2H", "quadrupole_coupling_size_MHz": 0.183, "highest_NQR_line_MHz": 0.14}, "H2": {"Vzz_1e21_V_per_m2": 2.45, "asymmetry": 0.04, "isotope": "2H", "quadrupole_coupling_size_MHz": 0.169, "highest_NQR_line_MHz": 0.129}, "H3": {"Vzz_1e21_V_per_m2": 2.8, "asymmetry": 0.01, "isotope": "2H", "quadrupole_coupling_size_MHz": 0.193, "highest_NQR_line_MHz": 0.146}, "H4": {"Vzz_1e21_V_per_m2": 2.81, "asymmetry": 0.01, "isotope": "2H", "quadrupole_coupling_size_MHz": 0.194, "highest_NQR_line_MHz": 0.146}, "H5": {"Vzz_1e21_V_per_m2": 2.75, "asymmetry": 0.02, "isotope": "2H", "quadrupole_coupling_size_MHz": 0.19, "highest_NQR_line_MHz": 0.144}, "H6": {"Vzz_1e21_V_per_m2": 2.71, "asymmetry": 0.01, "isotope": "2H", "quadrupole_coupling_size_MHz": 0.188, "highest_NQR_line_MHz": 0.141}, "H7": {"Vzz_1e21_V_per_m2": 2.71, "asymmetry": 0.01, "isotope": "2H", "quadrupole_coupling_size_MHz": 0.188, "highest_NQR_line_MHz": 0.141}, "H8": {"Vzz_1e21_V_per_m2": 2.68, "asymmetry": 0.02, "isotope": "2H", "quadrupole_coupling_size_MHz": 0.185, "highest_NQR_line_MHz": 0.14}, "H9": {"Vzz_1e21_V_per_m2": 2.56, "asymmetry": 0.06, "isotope": "2H", "quadrupole_coupling_size_MHz": 0.177, "highest_NQR_line_MHz": 0.135}, "H10": {"Vzz_1e21_V_per_m2": 2.65, "asymmetry": 0.06, "isotope": "2H", "quadrupole_coupling_size_MHz": 0.183, "highest_NQR_line_MHz": 0.14}, "H11": {"Vzz_1e21_V_per_m2": 2.55, "asymmetry": 0.05, "isotope": "2H", "quadrupole_coupling_size_MHz": 0.176, "highest_NQR_line_MHz": 0.134}, "H12": {"Vzz_1e21_V_per_m2": 2.76, "asymmetry": 0.03, "isotope": "2H", "quadrupole_coupling_size_MHz": 0.191, "highest_NQR_line_MHz": 0.144}, "H13": {"Vzz_1e21_V_per_m2": 2.58, "asymmetry": 0.06, "isotope": "2H", "quadrupole_coupling_size_MHz": 0.178, "highest_NQR_line_MHz": 0.136}, "H14": {"Vzz_1e21_V_per_m2": 2.66, "asymmetry": 0.06, "isotope": "2H", "quadrupole_coupling_size_MHz": 0.184, "highest_NQR_line_MHz": 0.14}, "H15": {"Vzz_1e21_V_per_m2": 2.64, "asymmetry": 0.03, "isotope": "2H", "quadrupole_coupling_size_MHz": 0.182, "highest_NQR_line_MHz": 0.138}, "H16": {"Vzz_1e21_V_per_m2": 2.72, "asymmetry": 0.05, "isotope": "2H", "quadrupole_coupling_size_MHz": 0.188, "highest_NQR_line_MHz": 0.143}, "H17": {"Vzz_1e21_V_per_m2": 2.78, "asymmetry": 0.02, "isotope": "2H", "quadrupole_coupling_size_MHz": 0.192, "highest_NQR_line_MHz": 0.145}, "H18": {"Vzz_1e21_V_per_m2": 2.67, "asymmetry": 0.03, "isotope": "2H", "quadrupole_coupling_size_MHz": 0.185, "highest_NQR_line_MHz": 0.14}, "H19": {"Vzz_1e21_V_per_m2": 2.67, "asymmetry": 0.05, "isotope": "2H", "quadrupole_coupling_size_MHz": 0.184, "highest_NQR_line_MHz": 0.14}, "H20": {"Vzz_1e21_V_per_m2": 2.68, "asymmetry": 0.06, "isotope": "2H", "quadrupole_coupling_size_MHz": 0.185, "highest_NQR_line_MHz": 0.142}, "H21": {"Vzz_1e21_V_per_m2": 2.65, "asymmetry": 0.05, "isotope": "2H", "quadrupole_coupling_size_MHz": 0.183, "highest_NQR_line_MHz": 0.139}, "H22": {"Vzz_1e21_V_per_m2": 2.73, "asymmetry": 0.01, "isotope": "2H", "quadrupole_coupling_size_MHz": 0.189, "highest_NQR_line_MHz": 0.142}, "H23": {"Vzz_1e21_V_per_m2": 2.64, "asymmetry": 0.02, "isotope": "2H", "quadrupole_coupling_size_MHz": 0.183, "highest_NQR_line_MHz": 0.138}, "H24": {"Vzz_1e21_V_per_m2": 2.68, "asymmetry": 0.01, "isotope": "2H", "quadrupole_coupling_size_MHz": 0.185, "highest_NQR_line_MHz": 0.139}, "H25": {"Vzz_1e21_V_per_m2": 2.75, "asymmetry": 0.02, "isotope": "2H", "quadrupole_coupling_size_MHz": 0.19, "highest_NQR_line_MHz": 0.143}, "H26": {"Vzz_1e21_V_per_m2": 2.66, "asymmetry": 0.02, "isotope": "2H", "quadrupole_coupling_size_MHz": 0.184, "highest_NQR_line_MHz": 0.139}, "Zn": {"Vzz_1e21_V_per_m2": -3.45, "asymmetry": 0.75, "isotope": "67Zn", "quadrupole_coupling_size_MHz": 10.2, "highest_NQR_line_MHz": 2.81}, "C1": {"Vzz_1e21_V_per_m2": -0.52, "asymmetry": 0.31}, "C2": {"Vzz_1e21_V_per_m2": -0.69, "asymmetry": 0.33}, "C3": {"Vzz_1e21_V_per_m2": 3.02, "asymmetry": 0.17}, "C4": {"Vzz_1e21_V_per_m2": 2.81, "asymmetry": 0.17}, "C5": {"Vzz_1e21_V_per_m2": -0.59, "asymmetry": 0.74}, "C6": {"Vzz_1e21_V_per_m2": -0.71, "asymmetry": 0.85}, "C7": {"Vzz_1e21_V_per_m2": 2.85, "asymmetry": 0.25}, "C8": {"Vzz_1e21_V_per_m2": -0.7, "asymmetry": 0.84}, "C9": {"Vzz_1e21_V_per_m2": -0.61, "asymmetry": 0.46}, "C10": {"Vzz_1e21_V_per_m2": 2.74, "asymmetry": 0.22}, "C11": {"Vzz_1e21_V_per_m2": 2.86, "asymmetry": 0.21}, "C12": {"Vzz_1e21_V_per_m2": 0.34, "asymmetry": 0.87}, "C13": {"Vzz_1e21_V_per_m2": 0.67, "asymmetry": 0.99}, "C14": {"Vzz_1e21_V_per_m2": 2.91, "asymmetry": 0.2}, "C15": {"Vzz_1e21_V_per_m2": 0.46, "asymmetry": 0.94}, "Br1": {"Vzz_1e21_V_per_m2": 23.4, "asymmetry": 0.15, "Vzz_axis": "towards a neighbouring Zn", "isotope": "79Br", "quadrupole_coupling_size_MHz": 175, "highest_NQR_line_MHz": 87.8}, "Br2": {"Vzz_1e21_V_per_m2": 25.9, "asymmetry": 0.12, "Vzz_axis": "towards a neighbouring Zn", "isotope": "79Br", "quadrupole_coupling_size_MHz": 193, "highest_NQR_line_MHz": 96.9}}}, "ground_state": {"method": "r²SCAN+rVV10", "program": "dft", "energy_above_hull_meV_per_atom": 91, "magnetic_order": "none"}, "notes_on_the_results": {"notes": ["By Löwdin's projections, Br1's p orbital along the axis of Vzz holds 1.78 electrons, and the two across it 1.95 each on average; Br2's p orbital along the axis of Vzz holds 1.76 electrons, and the two across it 1.95 each on average. These counts move charge from anions to cations, so they compare only between sites with like neighbours, and to about 0.03 electron. In our tests an imbalance of under 0.2 electron followed the gradient poorly.", "Where the asymmetry is near 1, Vzz's sign and axis say little.", "The remaining notes are on the crystal's structure and ground state.", "Its volume ends 6% smaller than in the measured structure from which it began. The calculation leaves out thermal and zero-point expansion."]}, "run_times": {"this_property": ["r²SCAN+rVV10 single point with electric field gradients (46 atoms, 100 k-points): 24 s on 16 vCPUs (AMD EPYC).", "r²SCAN+rVV10 single point (46 atoms, 100 k-points): 45 s on 16 vCPUs (Intel Xeon).", "Together these used 18 vCPU-minutes."]}}